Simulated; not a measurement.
{"formula": "NiS", "space_group": "R3m", "property": "relaxed structure and ground state", "method": {"name": "BLYP", "program": "dft", "in_general": "The crystal is relaxed with density functional theory in a plane-wave PAW code, using BLYP, a GGA functional, with spin. DFT starts from a learned potential's guess (PET-MAD or PET-OMat) where that lies near the starting structure, and from the starting structure too where the guess goes far. A few collinear magnetic orders are tried wherever a moment survives, and the relaxation keeps the starting symmetry unless such an order lowers it. All this is at 0 K, for perfectly ordered crystals, without zero-point energy, spin–orbit coupling, a Hubbard U or long-range dispersion forces."}, "values": {"volume_Å3_per_atom": 14.91, "density_g_per_cm3": 5.05, "formation_energy_eV_per_atom": -0.302, "band_gap_eV": 0.0, "magnetic_order": "none"}, "structure": {"cell": {"a": 9.797, "c": 3.229}, "sites": [["Ni", "9b", 0.0878, 0.9122, 0], ["S", "9b", 0.2216, 0.7784, 0.1345]], "relaxed_in": "BLYP", "starting_structure": "a measured one from the Crystallography Open Database", "before_relaxation": {"space_group": "R3m", "cell": {"a": 9.607, "c": 3.143}, "sites": [["Ni", "9b", 0.0877, 0.9123, 0], ["S", "9b", 0.2211, 0.7789, 0.1421]]}}, "measured": ["Measured at an unlisted temperature: a = 9.607 Å and c = 3.143 Å (Grice and Ferguson, The Canadian Mineralogist 12, 248, 1974; COD 9004078). The relaxed volume is 6.8% larger. In the measured cell, the relaxed fractional coordinates put every atom within 0.02 Å of its measured place."], "notes_on_the_results": {"notes": ["Relaxed NiS: space group R3m, 6 atoms in the primitive cell, 14.91 Å³ per atom, 5.05 g/cm³", "Neighbours: Ni has 5 S (2 at 2.30, 1 at 2.31 and 2 at 2.44 Å) and 2 Ni at 2.58 Å. S has 5 Ni (2 at 2.30, 1 at 2.31 and 2 at 2.44 Å).", "Formation energy: −0.302 eV per atom, from ferromagnetic fcc Ni (space group Fm-3m) and orthorhombic S₈ (space group Fddd).", "Magnetism: no moments. No lower state came from starting with parallel or opposed spins.", "Band gap (BLYP): none, so it is a metal. The density of states at the Fermi level, averaged over about 0.1 eV, is 0.58 per eV per atom."]}, "run_times": {"this_calculation": ["BLYP single point, 11 runs: from 5 s (6 atoms, 128 k-points, spin-polarised) to 20 s (12 atoms, 216 k-points, spin-polarised, light settings) on 4 vCPUs (AMD EPYC), summing to 1.9 min.", "BLYP relaxation (6 atoms, 540 k-points, 6 steps): 11 s on 4 vCPUs (AMD EPYC).", "BLYP single point with band energies (6 atoms, 512 k-points, bands at 306 k-points): 17 s on 4 vCPUs (AMD EPYC).", "Together these used 9.6 vCPU-minutes."]}}